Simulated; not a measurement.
{"formula": "Cs2ZnBr4", "space_group": "Pnma", "property": "spin–orbit splittings at the band edges", "method": {"name": "r²SCAN with spin–orbit coupling", "program": "dft", "known_error": "In our tests on 11 semiconductors with no atom heavier than tellurium, r²SCAN's split-off energies were typically 5% under the measured ones (in Carrier and Wei, arXiv:cond-mat/0403409), while its gaps are usually too narrow, and its spin splittings have had only one test against measurement (Sakano et al., arXiv:1205.3005)."}, "notes": ["The bands, and so the gap, were made self-consistent with spin–orbit coupling, with no atom moved.", "The crystal has an inversion, which with time reversal keeps every level twofold, so no band's spins are split.", "The remaining notes are on the crystal's structure and ground state.", "The gap of a halide in r²SCAN+rVV10 is typically 25 to 35% too narrow, by our tests."], "values": {"r²SCAN_gap_without_the_coupling_eV": 4.57, "r²SCAN_gap_with_the_coupling_eV": 4.46, "valence_top_at": "Γ", "conduction_bottom_at": "Γ", "valence_spin_splitting_meV": 0, "valence_spin_splitting_coefficient_α_eV_Å": 0, "conduction_spin_splitting_meV": 0, "conduction_spin_splitting_coefficient_α_eV_Å": 0}, "structure": {"cell": {"a": 10.167, "b": 7.628, "c": 13.268}, "sites": [["Cs", "4c", 0.0264, 0.25, 0.1657], ["Cs", "4c", 0.3623, 0.25, 0.8971], ["Zn", "4c", 0.2609, 0.25, 0.5789], ["Br", "4c", 0.1889, 0.25, 0.4065], ["Br", "4c", 0.4953, 0.25, 0.6062], ["Br", "8d", 0.1681, -0.0067, 0.6543]], "relaxed_in": "r²SCAN+rVV10", "starting_structure": "a measured one from the Crystallography Open Database"}, "ground_state": {"method": "r²SCAN+rVV10", "program": "dft", "energy_above_hull_meV_per_atom": 0, "magnetic_order": "none"}, "notes_on_the_results": {"notes": ["Without the coupling, neither edge is a threefold level that lies clear of the other bands, so no split-off energy is given."]}, "run_times": {"this_property": ["r²SCAN single point (28 atoms, 12 k-points): 26 s on 4 vCPUs (AMD EPYC).", "r²SCAN single point (28 atoms, 54 k-points): 15 s on 16 vCPUs (AMD EPYC).", "r²SCAN single point with band energies (28 atoms, 12 k-points, bands at 28 k-points): 37 s on 16 vCPUs (AMD EPYC).", "r²SCAN single point with band energies (28 atoms, 12 k-points, bands at 4 k-points): 15 s on 4 vCPUs (AMD EPYC).", "r²SCAN+SOC single point with band energies (28 atoms, 12 k-points, with a search for the band edges over many further k-points): 34 s on 16 vCPUs (AMD EPYC).", "Together these used 26 vCPU-minutes."]}}